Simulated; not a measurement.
{"formula": "SrCa3Ru4O12", "space_group": "Pm", "property": "Mössbauer parameters", "of": {"nucleus": "99Ru"}, "method": {"name": "r²SCAN", "program": "dft", "known_error": "In our tests its isomer shifts missed 11 measured ones by 0.06 mm/s on average, of a range of 1.9."}, "notes": ["The parameters are for atoms at rest. Velocities are for the γ ray of 89.4 keV. The coupling is eQVzz, for the excited level's tabulated quadrupole moment Q of +231 mb (Stone, IAEA, INDC(NDS)-0833, 2021). A site's number counts its element's sites in the structure's order.", "The hyperfine field rests on the calculated magnetic order, leaves out its orbital and dipolar parts, which can be as large, and isn't given as a value. In our tests on two oxides, with parallel spins, it was 0.9 and 2.9 times the measured one.", "The isomer shift is against Ru metal, from the density at the nucleus by a straight line that is fitted to the measured shifts of 11 sites. Four of those are complex ions, which we calculated in salts of our own choice. We haven't compared this nucleus's calculated couplings with measured ones.", "The gradients are those of the magnetic state, whose order, uneven filling of the orbitals or slight distortion can give a site a gradient or an asymmetry that the structure's symmetry forbids.", "The gradient at Ru depends on how its open d shell is filled, which spin–orbit coupling, left out here, can change. In our tests on four salts of Fe with nearly degenerate d orbitals, the splittings were mostly 1.6 to 3 times too large.", "The remaining notes are on the crystal's structure and ground state.", "Without a U, r²SCAN can turn an insulating oxide or halide with moments into a metal.", "r²SCAN can give a metal moments that are too large, or that the real one lacks, and can choose the wrong order."], "caution": "The crystal's structure or ground state is in some doubt; see the notes after the results.", "structure": {"cell": {"a": 5.409, "b": 7.715, "c": 5.54, "beta": 89.96}, "sites": [["Sr", "1a", -0.0012, 0, -0.0011], ["Ca", "1a", 0.4767, 0, 0.508], ["Ca", "1b", 0.5036, 0.5, 0.4032], ["Ca", "1b", 0.9784, 0.5, 0.8992], ["Ru", "2c", 0.49, 0.2527, 0.956], ["Ru", "2c", 0.9916, 0.2522, 0.4551], ["O", "1a", 0.5565, 0, 0.9287], ["O", "1a", 0.9018, 0, 0.4492], ["O", "1b", 0.0808, 0.5, 0.4749], ["O", "1b", 0.4006, 0.5, 0.984], ["O", "2c", 0.1984, 0.2156, 0.7448], ["O", "2c", 0.2936, 0.2074, 0.2553], ["O", "2c", 0.6952, 0.299, 0.6622], ["O", "2c", 0.7894, 0.2973, 0.1602]], "relaxed_in": "r²SCAN", "starting_structure": "a calculated one from the Materials Project"}, "values": {"sites": {"Ru1": {"isomer_shift_mm_per_s": -0.32, "quadrupole_coupling_mm_per_s": -0.11, "Vzz_1e21_V_per_m2": -1.39, "asymmetry": 0.39, "Vzz_axis": "at 48° to its shortest bond (to O)", "contact_hyperfine_field_T": null}, "Ru2": {"isomer_shift_mm_per_s": -0.31, "quadrupole_coupling_mm_per_s": 0.1, "Vzz_1e21_V_per_m2": 1.34, "asymmetry": 0.73, "Vzz_axis": "at 49° to its shortest bond (to O)", "contact_hyperfine_field_T": null}}, "mean_isomer_shift_mm_per_s": -0.32}, "ground_state": {"method": "r²SCAN", "program": "dft", "energy_above_hull_meV_per_atom": 8, "magnetic_order": "ferromagnetic"}, "notes_on_the_results": {"notes": ["At Ru1, a coarser mesh of k-points changes the quadrupole coupling by 0.01 mm/s.", "At Ru1 the calculation gives a contact hyperfine field of −28.6 T, counted as positive along the crystal's net spin moment.", "At Ru2, a coarser mesh of k-points changes the quadrupole coupling by 0.01 mm/s.", "At Ru2 the calculation gives a contact hyperfine field of −28.5 T, counted as positive along the crystal's net spin moment.", "By Löwdin's projections, Ru1's d orbitals hold 6.25 electrons, and dxy + dx²−y² − (dxz + dyz)/2 − dz² is 0.00, with z along the axis of Vzz; Ru2's d orbitals hold 6.25 electrons, and dxy + dx²−y² − (dxz + dyz)/2 − dz² is +0.05, with z along the axis of Vzz. These counts move charge from anions to cations, so they compare only between sites with like neighbours, and to about 0.03 electron. A positive imbalance makes Vzz more positive, but uneven p orbitals, which aren't counted, often outweigh it.", "The remaining notes are on the crystal's structure and ground state.", "The ground state leaves out spin–orbit coupling, which is strong on Ru, and can change or remove the moments, and with them the order and any gap."]}, "run_times": {"this_property": ["r²SCAN single point with electric field gradients, 2 runs (20 atoms, spin-polarised): 1.9 min (392 k-points) and 3.9 min (810 k-points) on 16 vCPUs (AMD EPYC).", "r²SCAN single point (20 atoms, 480 k-points, spin-polarised): 2.5 min on 16 vCPUs (AMD EPYC).", "Together these used 2.2 vCPU-hours."]}}